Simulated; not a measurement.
{"formula": "P2Se5", "space_group": "P2_1/c", "property": "relaxed structure and ground state", "method": {"name": "optB86b-vdW", "program": "VASP 6.6.1", "in_general": "The crystal is relaxed with density functional theory in VASP, a plane-wave PAW code, using optB86b-vdW, a nonlocal van der Waals functional, with spin. DFT starts from a learned potential's guess (PET-MAD or PET-OMat) where that lies near the starting structure, and from the starting structure too where the guess goes far. A few collinear magnetic orders are tried wherever a moment survives, and the relaxation keeps the starting symmetry unless such an order lowers it. All this is at 0 K, for perfectly ordered crystals, without zero-point energy, spin–orbit coupling or a Hubbard U. VASP gives the energies, forces and stresses, and our own optimiser moves the atoms and the cell, with the stress corrected for the finite cutoff."}, "values": {"volume_Å3_per_atom": 25.79, "density_g_per_cm3": 4.2, "formation_energy_eV_per_atom": 0.014, "band_gap_eV": 0.92, "least_direct_gap_eV": 0.93, "magnetic_order": "none"}, "structure": {"cell": {"a": 6.931, "b": 20.139, "c": 5.635, "beta": 113.33}, "sites": [["P", "4e", 0.2241, 0.0458, 0.2971], ["P", "4e", 0.2306, 0.1658, 0.7395], ["Se", "4e", 0.057, 0.6939, 0.1276], ["Se", "4e", 0.068, 0.6071, 0.4342], ["Se", "4e", 0.2321, 0.0517, 0.7059], ["Se", "4e", 0.4872, 0.6934, 0.8575], ["Se", "4e", 0.4817, 0.6056, 0.1541]], "relaxed_in": "optB86b-vdW", "starting_structure": "a measured one from the Crystallography Open Database", "before_relaxation": {"space_group": "P2_1/c", "cell": {"a": 6.944, "b": 20.42, "c": 5.836, "beta": 114.15}, "sites": [["P", "4e", 0.2165, 0.0462, 0.2966], ["P", "4e", 0.2263, 0.1668, 0.6957], ["Se", "4e", 0.0584, 0.6918, 0.1571], ["Se", "4e", 0.0705, 0.6048, 0.4359], ["Se", "4e", 0.2267, 0.0569, 0.6822], ["Se", "4e", 0.495, 0.6908, 0.8925], ["Se", "4e", 0.4959, 0.6034, 0.1653]]}}, "measured": ["Measured at 295 K: a = 6.944 Å, b = 20.420 Å, c = 5.836 Å and β = 114.15° (Blachnik et al., Acta Crystallographica C, 1994; COD 2009739). The relaxed volume is 4.3% smaller. In the measured cell, the relaxed fractional coordinates put every atom within 0.25 Å of its measured place. One P atom's 3 nearest Se in the measured crystal lie at a mean of 2.25 Å, and in the relaxed one the same atoms lie at a mean of 2.30 Å. One Se atom's nearest Se in the measured crystal lies at 2.39 Å, and in the relaxed one those two lie 2.44 Å apart. Either the calculation or the measurement may be at fault, since published coordinates are often much less sure than the cell."], "notes_on_the_results": {"notes": ["Relaxed P₂Se₅: space group P2_1/c, 28 atoms in the primitive cell, 25.79 Å³ per atom, 4.20 g/cm³", "Neighbours: P1 and P2 have 3 Se at 2.29 to 2.31 Å. Se1, Se2, Se4 and Se5 have 1 P at 2.29 to 2.30 Å and 1 Se at 2.44 Å (P–Se–Se 102 to 103°). Se3 has 2 P at 2.29 and 2.31 Å (98° apart).", "The strongest bonds, judged by their lengths, form separate P₂Se₅ groups, and the shortest contact between those is P–Se at 3.36 Å.", "Formation energy: 0.014 eV per atom, from black P (space group Cmce; measured enthalpies usually start from red P or else from white P, which lies higher) and trigonal Se (space group P3_121).", "Magnetism: no moments survive from a start with parallel spins.", "Band gap (optB86b-vdW): 0.92 eV, indirect, from a point near k = (0.01, 0.05, −0.47) to a point near k = (0.04, 0, 0.41). At their nearest, the two edges' k-points lie 0.07 Å⁻¹ apart. The least direct gap is 0.93 eV, at a point near k = (0.01, 0.03, −0.43). Here k is in the reciprocal axes of the conventional cell."]}, "run_times": {"this_calculation": ["VASP, optB86b-vdW single point (28 atoms, 9 k-points, spin-polarised, light settings): 1.9 min on 32 vCPUs (AMD EPYC).", "The learned potential PET-OMat, finite-difference Hessian to precondition DFT's relaxation, 2 runs (28 atoms): 10 to 11 s each on 4 vCPUs (AMD EPYC).", "VASP, optB86b-vdW relaxation, 2 runs (28 atoms): 5.5 min (30 k-points, 3 steps) and 6.9 min (9 k-points, 10 steps) on 32 vCPUs (AMD EPYC).", "VASP, optB86b-vdW single point with band energies (28 atoms, 30 k-points, bands at 135 k-points): 9.0 min on 32 vCPUs (Intel Xeon).", "Together these used 12 vCPU-hours."]}}